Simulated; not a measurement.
{"formula": "CoFeAlO4", "space_group": "P4_1", "property": "magnetic ordering temperature, exchange couplings and magnons", "method": {"name": "r²SCAN linear response, with a classical Monte Carlo", "program": "The DFT code and UppASD 6.0.2"}, "notes": ["The spins are turned slightly, with all the electrons free to relax, and the energy is mapped on E = −Σ J e·e over pairs of unit vectors, so a positive J favours parallel spins.", "In a ferrimagnet the Curie–Weiss temperature describes only the susceptibility far above the transition, and says little about the transition itself.", "The response leaves out the U with which the crystal was relaxed.", "The Curie–Weiss temperature is much rougher than an ordering temperature, and can have the wrong sign where couplings compete.", "A coupling's neighbours are the number of such pairs that an atom of its first site has, on average.", "An element's sites are numbered as they come in the structure.", "The remaining notes are on the crystal's structure and ground state.", "In our tests on oxides, the gap in r²SCAN with a U missed measured ones by 0.5 eV on average, and was about as often too wide as too narrow.", "r²SCAN+U can choose the wrong magnetic order, or give one to a crystal that really has none.", "With a U, an order of the d orbitals can distort a crystal far more than it really does."], "structure": {"cell": {"a": 5.852, "c": 8.157}, "sites": [["Co", "4a", 0.0004, 0.2484, 0], ["Fe", "4a", 0.2538, 0.7455, 0.1243], ["Al", "4a", 0.2511, 0.4992, 0.7488], ["O", "4a", 0.0205, 0.7283, 0.7528], ["O", "4a", 0.0233, 0.2667, 0.7444], ["O", "4a", 0.2668, 0.4833, 0.9828], ["O", "4a", 0.2685, 0.5152, 0.5161]], "relaxed_in": "r²SCAN+U (U = 2.3 eV on Co and 2.5 eV on Fe)", "starting_structure": "a calculated one from the Open Quantum Materials Database"}, "values": {"curie_temperature_K": 290, "mean_field_temperature_K": 464, "curie_weiss_temperature_K": -444, "model_keeps_the_order": true, "magnon_bandwidth_meV": 115, "spin_wave_stiffness_meV_Å2": 233, "exchange_stiffness_pJ_per_m": 2.7, "mean_spins_with_what_they_induce_μB": {"Co": 2.79, "Fe": 4.79}, "chief_couplings": [{"pair": "Co–Co", "distance_Å": 2.9, "neighbours": 2, "spins": "parallel", "J_meV": 10.9}, {"pair": "Co–Fe", "distance_Å": 3.41, "neighbours": 4, "spins": "opposed", "J_meV": {"from": -22.7, "to": -15.8}}, {"pair": "Co–Fe", "distance_Å": 3.45, "neighbours": 2, "spins": "opposed", "J_meV": -20.6}, {"pair": "Fe–Fe", "distance_Å": 3.53, "neighbours": 2, "spins": "parallel", "J_meV": -2.1}, {"pair": "Fe–Fe", "distance_Å": 3.61, "neighbours": 2, "spins": "parallel", "J_meV": -1.3}, {"pair": "Fe–Fe", "distance_Å": 5.76, "neighbours": 2, "spins": "parallel", "J_meV": -4.2}, {"pair": "Fe–Fe", "distance_Å": 5.81, "neighbours": 4, "spins": "parallel", "J_meV": -1.3}, {"pair": "Fe–Fe", "distance_Å": 5.85, "neighbours": 4, "spins": "parallel", "J_meV": -1.4}, {"pair": "Fe–Fe", "distance_Å": 5.85, "neighbours": 2, "spins": "parallel", "J_meV": 0.5}]}, "measured": ["Measured on CoAlFeO4 (Fd-3m): Curie temperature 420 K."], "ground_state": {"method": "r²SCAN+U", "program": "dft", "energy_above_hull_meV_per_atom": 20, "magnetic_order": "ferrimagnetic"}, "notes_on_the_results": {"notes": ["In this calculation it is an insulator. The moments on O3 (0.12 μB) and O4 (0.13 μB) count as induced, and not as spins. Induced moments are by Hirshfeld's partitioning.", "All of one atom's couplings add up to: Co +138, Fe +99.4 meV. In such a sum each counts as positive where it favours this order. The model fades them out between 7 and 14 Å, and each sum is of the faded ones, though the chief couplings are given whole. In the model, parallel spins lie 120 meV per spin above this order, with the structure held.", "In the model this order is stable against every small turn, so no spiral, canting or other order lies lower.", "The magnons are from linear spin-wave theory without anisotropy. Their stiffness is the geometric mean of three principal values that run from 170 to 460 meV Å².", "The response is on a k-mesh of 108 points, with a smearing of 0.05 eV.", "With the same couplings, quantum spins that all had one S would have mean-field and Curie–Weiss temperatures (S + 1)/S times as large as these classical ones. But the model's moments differ in size, and if the real spins do too, no such factor holds.", "For Cr, Mn, Fe and Ni, r²SCAN's couplings are usually too strong (judging by Alaei et al., arXiv:2504.15764). Classical spins order too low, which partly hides that in the temperature.", "The remaining notes are on the crystal's structure and ground state.", "The crystal's structure is within 0.1 Å of space group P4_122.", "The crystal's relaxation began in space group P4_122 with 28 atoms in the primitive cell, and didn't keep that symmetry."]}, "run_times": {"this_property": ["r²SCAN single point (28 atoms, 64 k-points, spin-polarised, light settings): 34 s on 16 vCPUs (AMD EPYC).", "r²SCAN single point with exchange couplings (28 atoms, 108 k-points, spin-polarised): 3.9 min on 16 vCPUs (Intel Xeon).", "UppASD, classical Heisenberg Monte Carlo temperature scan with the model's ground state and spin waves (8 spins and 1,312 couplings per cell, supercells of some thousands of spins): 2.0 min on 2 vCPUs (AMD EPYC).", "Together these used 75 vCPU-minutes."]}}